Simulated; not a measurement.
{"formula": "CsCe(SeO4)2", "space_group": "P-3", "property": "effective masses", "method": {"name": "r²SCAN without spin–orbit coupling or phonons, as the bare bands' conductivity masses, averaged over each edge's carriers at 300 K", "program": "The DFT code and BoltzTraP2 26.3.1"}, "notes": ["A carrier's mass is the harmonic mean over directions.", "The distance to the next band is the least at one k-point, among the states within 0.1 eV of the edge.", "The moments are held in their order, which a real crystal may have lost at 300 K. Another order, even of nearly the same energy, can halve or double a heavy mass.", "Values are capped at 50 mₑ. A heavier mass is only rough, and the interpolation's noise can make it far too light.", "The remaining notes are on the crystal's structure and ground state.", "r²SCAN leaves the 4f electron of trivalent Ce at the Fermi level, which can make an insulator a metal. A partly filled 4f shell has several states in r²SCAN, and a calculation can end in one that is up to 0.1 eV per atom above the lowest.", "r²SCAN can choose the wrong magnetic order, or give one to a crystal that really has none."], "caution": "Some of these results are doubtful; see the notes after them.", "values": {"electron_mass_mₑ": 16, "electron_masses_by_direction_mₑ": {"in the ab plane": 11, "along c": "over 50"}, "electron_density_of_states_mass_mₑ": 14, "effective_density_of_conduction_states_at_300_K_per_cm3": 1.3e+21, "distance_to_the_next_conduction_band_of_its_spin_eV": 0.0, "hole_mass_mₑ": "over 50", "hole_masses_by_direction_mₑ": {"in the ab plane": "over 50", "along c": "over 50"}, "hole_density_of_states_mass_mₑ": 28, "effective_density_of_valence_states_at_300_K_per_cm3": 3.7e+21, "distance_to_the_next_valence_band_of_its_spin_eV": "over 3"}, "structure": {"cell": {"a": 5.579, "c": 9.022}, "sites": [["Cs", "1a", 0, 0, 0], ["Ce", "1b", 0, 0, 0.5], ["Se", "2d", "1/3", "2/3", 0.2705], ["O", "2d", "1/3", "2/3", 0.0915], ["O", "6g", 0.0872, 0.3669, 0.336]], "relaxed_in": "r²SCAN", "starting_structure": "a calculated one from the Alexandria database"}, "ground_state": {"method": "r²SCAN", "program": "dft", "energy_above_hull_meV_per_atom": 28, "magnetic_order": "antiferromagnetic", "kind_of_order_is_decided_in_this_method": false}, "notes_on_the_results": {"notes": ["Electrons: 10.7 mₑ in the ab plane and over 3100 along c, with a harmonic mean of 16.0. Their density-of-states mass, with all bands and valleys, is 13.9 mₑ. At the edge's own wavevector, the next band of its spin lies 0.16 eV higher. Among the states within 0.1 eV of the edge, that vertical distance falls to zero.", "Holes: 16000 mₑ in the ab plane and over 100000 along c, with a harmonic mean of 24000. Their density-of-states mass, with all bands and valleys, is 28.0 mₑ. At the edge's own wavevector, the next band of its spin lies 3.38 eV lower. Among the states within 0.1 eV of the edge, that vertical distance is no smaller.", "The gap of these bands, 1.16 eV, is well under HSE06's, 3.97, so their edges may be other states than the real ones, or have other shapes.", "The conduction band may be cerium's 4f, which r²SCAN misplaces.", "The magnetic cell is twice as large as the crystal's primitive cell. That folds the bands, so the next band can be the same one, brought from another wavevector.", "The remaining notes are on the crystal's structure and ground state.", "The magnetic order is undecided, since the lowest states are too close to rank with confidence.", "Beside the open 4f shell of trivalent Ce, the gap in r²SCAN usually opens at the 4f levels, and one of this size was typically a third of HSE06's in our tests."], "on_the_method": {"known_error": "We have no test on magnets or on bands as narrow as its electrons' and holes', whose masses depend strongly on the functional, and whose real carriers often hop as small polarons."}}, "run_times": {"this_property": ["r²SCAN single point with band energies, 6 runs (24 atoms, 98 k-points, spin-polarised): from 59 s (bands at 26 k-points) to 8.3 min (bands at 320 k-points) on 16 vCPUs, summing to 27 min.", "BoltzTraP2, band interpolation and Boltzmann transport (24 atoms, 10 bands, 149 irreducible k-points): 5 s on 4 vCPUs (AMD EPYC).", "Together these used 7.3 vCPU-hours."]}}